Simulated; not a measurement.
{"formula": "La2MgGaSe5", "space_group": "Cmc2_1", "property": "band gap", "method": {"name": "HSE06, without phonons or spin–orbit coupling", "program": "dft", "known_error": "In our tests HSE06 closed several narrow gaps, of up to 0.3 eV, and an optical one of 0.75 eV. A zero can also be false where the real crystal has a lower symmetry."}, "notes": ["The calculation keeps the crystal's symmetry, so it could miss a gap that needs orbitals or charges to order, or atoms to pair."], "values": {"band_gap_eV": 0.0}, "structure": {"cell": {"a": 4.178, "b": 17.536, "c": 12.057}, "sites": [["La", "4a", 0, 0.1183, 0], ["La", "4a", 0, 0.1312, 0.3701], ["Mg", "4a", 0, 0.2057, 0.665], ["Ga", "4a", 0, 0.442, 0.2317], ["Se", "4a", 0, 0.0459, 0.6323], ["Se", "4a", 0, 0.291, 0.0172], ["Se", "4a", 0, 0.3128, 0.3198], ["Se", "4a", 0, 0.3557, 0.6817], ["Se", "4a", 0, 0.497, 0.9108]], "relaxed_in": "r²SCAN+rVV10", "starting_structure": "a calculated one from the Alexandria database"}, "ground_state": {"method": "r²SCAN+rVV10", "program": "dft", "energy_above_hull_meV_per_atom": 96, "band_gap_eV": 0.0, "magnetic_order": "none"}, "run_times": {"this_property": ["HSE06 single point with band energies (18 atoms, 60 k-points, bands at 9 k-points): 66 s on 32 vCPUs (AMD EPYC)."]}}